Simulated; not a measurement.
{"formula": "U3ZrSb5", "space_group": "P6_3/mcm", "property": "vacancy", "of": {"defect": "Sb vacancy", "charge": 0}, "method": {"name": "r²SCAN+rVV10 supercell, relaxed in a fixed cell", "program": "dft", "known_error": "In 25 pure metals the vacancy's energy was 0.3 eV from the measured one on average and up to 1.1 eV off; no alloy or metallic compound was checked, and of magnetic compounds only two oxides, whose O vacancies were 0.3 and 0.9 eV too high."}, "notes": ["An element's sites are numbered in the order in which the structure lists them.", "The values leave out spin–orbit coupling.", "The remaining notes are on the crystal's structure and ground state.", "A partly filled 5f shell has several states in r²SCAN, and a calculation can end in one that is up to 0.1 eV per atom above the lowest, with another gap and another ranking of the magnetic orders. In our tests, r²SCAN's volumes for metals with moments on uranium ran from 4% too small to 7% too large.", "DFT can miss strong correlation in the 5f bands of uranium, so the real states at the Fermi level may be quite different.", "r²SCAN+rVV10 can give a metal moments that are too large, or that the real one lacks, and can choose the wrong order."], "caution": "Some of these results are doubtful; see the notes after them.", "values": {"formation_energy_with_its_atom_put_in_its_element_eV": null, "element_as": null, "change_of_net_moment_muB": null}, "structure": {"cell": {"a": 9.331, "c": 6.21}, "sites": [["U", "6g", 0.3868, 0, 0.25], ["Zr", "2b", 0, 0, 0], ["Sb", "4d", "1/3", "2/3", 0], ["Sb", "6g", 0.7309, 0, 0.25]], "relaxed_in": "r²SCAN+rVV10", "starting_structure": "a calculated one from the Materials Project"}, "ground_state": {"method": "r²SCAN+rVV10", "program": "dft", "energy_above_hull_meV_per_atom": 0, "magnetic_order": "antiferromagnetic", "kind_of_order_is_decided_in_this_method": false}, "notes_on_the_results": {"notes": ["Those differ slightly, which adds to the error of any difference between the runs, and can by itself fail a check.", "Its energy isn't settled. The relaxation of its likeliest form didn't finish, and that may lie lower than the rest. Its run on the final, finer k-points didn't finish, which leaves only its energy on the relaxation's. In a supercell of 72 atoms that repeats every 11.2 Å, the calculation gave 2.74 eV for the vacancy on Sb2, against rhombohedral Sb (space group R-3m). The vacancy is set against the supercell relaxed without it, which lies 0.08 eV under the undistorted crystal. The cell's net moment changed by 0.95 μB. A lone vacancy's energy in this crystal may be very different, so nothing here counts as a value. A learned potential (PET-OMat) gave DFT its first guess.", "The remaining notes are on the crystal's structure and ground state.", "The ground state's moments on uranium are the spins alone, without the orbital moments that spin–orbit coupling brings. The real moments on uranium, and their order, may be quite different, and in many such metals they vanish.", "The magnetic order is undecided, since the lowest states are too close to rank with confidence.", "In its magnetic order, a distortion shifts atoms by up to 0.01 Å, which is averaged out in the structure that is given."]}, "run_times": {"this_property": ["The learned potential PET-OMat, relaxations of a supercell with a vacancy (71 atoms, 5 defect positions): 41 s on 16 vCPUs (AMD EPYC).", "r²SCAN+rVV10 relaxation in a fixed cell, with its SCF unconverged, 4 runs (71 atoms, 16 k-points, spin-polarised): from 92 min to 3.4 h (3 steps) on 16 vCPUs (AMD EPYC), summing to 9.9 h.", "r²SCAN+rVV10 relaxation in a fixed cell, out of memory, 3 runs (71 atoms, 16 k-points, spin-polarised): 4 to 6 s each on 32 vCPUs, summing to 14 s.", "r²SCAN+rVV10 relaxation in a fixed cell, unfinished, 3 runs (71 atoms, 16 k-points, spin-polarised): 5.0 h each on 16 vCPUs (AMD EPYC), summing to 15 h.", "r²SCAN+rVV10 relaxation in a fixed cell (71 atoms, 16 k-points, spin-polarised, 8 steps): 4.2 h on 16 vCPUs (AMD EPYC).", "r²SCAN+rVV10 relaxation in a fixed cell (71 atoms, 16 k-points, spin-polarised, 4 steps): 4.4 h on 32 vCPUs (Intel Xeon).", "r²SCAN+rVV10 single point, 2 runs (36 atoms, spin-polarised): 11 min (32 k-points) and 47 min (192 k-points) on 16 vCPUs (AMD EPYC).", "r²SCAN+rVV10 single point, 2 runs (71 atoms, 16 k-points, spin-polarised): 2.8 to 4.5 h each on 32 vCPUs (Intel Xeon).", "r²SCAN+rVV10 single point, with its SCF unconverged, 2 runs (71 atoms, 16 k-points, spin-polarised): 55 to 56 min each on 16 vCPUs (AMD EPYC).", "r²SCAN+rVV10 single point, unfinished, 2 runs (71 atoms, 96 k-points, spin-polarised): 5.0 h each on 32 vCPUs (Intel Xeon).", "r²SCAN+rVV10 relaxation in a fixed cell (72 atoms, 16 k-points, spin-polarised, 4 steps): 19 min on 16 vCPUs (Intel Xeon).", "r²SCAN+rVV10 single point (72 atoms, 16 k-points, spin-polarised): 8.4 min on 16 vCPUs (Intel Xeon).", "Together these used 1208 vCPU-hours.", "Its runs, timed or not, include those on the perfect crystal, but not any shared ones behind its element's energy."]}}